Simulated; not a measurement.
{"what": "The passage of one P atom through monolayer h-BN with a six-atom hole (one ring) whose 6 rim atoms each carry one H.", "series": ["Non-metal atoms through monolayer h-BN with a six-atom hole (one ring) whose 6 rim atoms each carry one H (the atom changes)", "P atoms through openings in monolayer h-BN (the opening changes)", "P atoms through sheets with a six-atom hole (one ring) whose 6 rim atoms each carry one H (the sheet changes)"], "method": "Plane-wave PAW DFT in VASP 6.6.1, with Gaussian smearing of 0.01 eV, and a correction of the energy for the cell's dipole. Structures, and every value that names no other method, are from r²SCAN+rVV10 on Γ alone, at its own lattice constant. Structures, paths and vibrations are on quicker settings (450 eV, coarser grids and softer datasets), and the values under energies are single points at 500 eV. At each minimum and top the next lower total moment was tried too. So was the next higher, if the free guest and the empty sheet have that much, if moments were opposed, or if the gap for turning a spin was under 1.2 eV. Where a low-lying state had two or more unpaired electrons on separate atoms, one start with those opposed was tried as well. The values of HSE06+D3(BJ), rev-vdW-DF2, RPBE+D3(0) are single points at those structures, from r²SCAN+rVV10's lowest spin state and any of another total within 0.4 eV, and not their own minima or saddles. D3 is added by the library dftd3, with no three-body term. The periodic cell is neutral, with one guest, and the sheet free-standing, with no substrate or field. Spin is collinear, with no spin–orbit coupling. Energies are static, with no zero-point or thermal terms, except where they say so.", "search": "The learned potential PET-MAD-S 1.6 proposed the structures: it dropped the atom on up to ten spots of each face (or of one, where they're alike) and put it at 16 random places in the sheet, all within 3.5 Å of the defect's middle, and relaxed 1 way through, of which 1 had its minima relaxed in DFT. The minima and tops given here were then relaxed in r²SCAN+rVV10, with every atom free and the cell fixed, by our own optimiser. A hop's images were roughly relaxed across it, each with a spring to its proposed place, and its saddle was then converged with no spring. A saddle's order was tested only in the guest's own vibrations. The atom was also dropped into the widest channel in r²SCAN+rVV10 itself, and straight over the potential's best landing if that lay within the sheet and no other drop had reached it. The potential disfavours an unbonded atom, so DFT also followed the way straight through the widest channel. The potential's ways were then considered only if that had a barrier of over 0.3 eV, and without their hops to or from minima over its top. The path is the lowest over all those hops, which may be joined through copies by symmetry. Hops that looked far lower than the highest weren't climbed. No path was tried on which the atom stays behind in place of one of the sheet's, or carries one away, so a lower route may exist.", "lab_check": "This kind missed its only measured barrier: r²SCAN+rVV10 gives 4.2 eV for H through flat graphene, four times the 1.0 eV that one lab infers for it (Sun et al., arXiv:1912.09220), perhaps of another process. H's binding to graphene is within 3% of a value inferred from its lifetime on graphite, and Si's bond in graphene's vacancy within 4% of its imaged length. Six of seven observed sites or moments are right. The exception is H on h-BN, which is seen on B in a thin film, and here rests unbonded. Nothing is checked for the chalcogenides, or for a barrier at a defect.", "known_errors": "The search can miss a lower path or minimum. Two random cases that were searched again, harder and from another seed, gave the same within 1 meV, which is too few to say how often. The cell's size is still untested for atoms. The other functionals are at the main one's lattice constant, so part of their spread is strain. In graphene and h-BN, RPBE gains about 0.8 eV for each Å by which the sheet's bonds lengthen in all, which can be most of a low barrier, and rev-vdW-DF2 a third of that. ", "definitions": "A minimum counts if the guest has pulled none of the sheet's atoms from its place and lies within 4.3 Å of the defect's axis, or else only where no other was found. A landing is the lowest such one that an atom dropped from that side relaxed into, which can lie within the sheet, or any lower one on the paths at over 0.5 Å from the middle on that side, if the way from there has the same top. A barrier is the path's top over that landing, so it leaves out the energy to get away again afterwards. The binding energy is the free atom's and the empty sheet's, less that of the deepest minimum that counts, which needn't lie on the path. A height is over the sheet's middle plane, as that lies about the atom. ", "empty_sheet": {"cell": "B33N33H6", "lattice_constant_A": 2.498, "faces_are_alike": true, "widest_straight_channel_radius_to_the_nuclei_A": 1.72, "buckling_A": 0.01, "cell_moment_muB": 0, "gap_between_the_cells_levels_at_Γ_eV": {"r²SCAN+rVV10": 4.93, "HSE06+D3(BJ)": 5.62}, "about": "It was relaxed from the lowest form that an earlier search, in our DFT code, had found from starts near the plain cut. One whose atoms have hopped to other sites could be lower.", "largest_move_as_the_opening_relaxed_A": 0.17}, "free_atom_moment_muB": {"r²SCAN+rVV10": 3.0, "HSE06+D3(BJ)": 3.0, "rev-vdW-DF2": 3.0, "RPBE+D3(0)": 3.0}, "outcome": "There is no barrier to give, as no path gave a reliable top. The roughly relaxed images of a path with no reliable top rise to about 1.0 eV over the upper landing, in r²SCAN+rVV10 on the quicker settings, though they may have skipped a higher point, or lie over a lower way.", "energies": {"binding_energy_eV": {"r²SCAN+rVV10": 0.41, "HSE06+D3(BJ)": 0.44, "rev-vdW-DF2": 0.61, "RPBE+D3(0)": 0.45}, "deepest_minimum_over_an_adatom_on_the_perfect_sheet_eV": {"r²SCAN+rVV10": -0.27, "HSE06+D3(BJ)": -0.27, "rev-vdW-DF2": -0.45, "RPBE+D3(0)": -0.31}}, "agreement": {"binding_energy": "The 4 functionals span 0.20 eV (49% of r²SCAN+rVV10's value), and agree on the sign."}, "landing_from_above": {"height_A": 1.94, "nearest_neighbours_A": {"N": [1.89], "B": [1.98]}, "moment_in_the_guest's_paw_sphere_muB": 0.4, "guest_bader_charge_e": 0.15, "largest_move_of_a_sheet_atom_A": 0.69, "cell_moment_muB": {"r²SCAN+rVV10": 1.0, "HSE06+D3(BJ)": 1.0, "rev-vdW-DF2": 1.0, "RPBE+D3(0)": 1.0}, "gap_between_the_cells_levels_at_Γ_eV": {"r²SCAN+rVV10": 1.78, "HSE06+D3(BJ)": 2.52}}, "held_in_the_widest_channel": {"about": "In r²SCAN+rVV10 on the quicker settings, with the atom held at the height at which that is narrowest, and all else roughly relaxed on a spring. It needn't be a minimum or a saddle.", "over_the_free_atom_eV": 1.42}, "lower_minimum_with_an_atom_of_the_sheet_out_of_its_place": {"under_the_deepest_that_counts_on_the_quicker_settings_eV": 1.28, "height_A": 1.66, "from_the_axis_A": 1.5, "nearest_neighbours_A": {"H": [1.42], "B": [1.97]}, "sheet_bonds_opened": ["B–H from 1.20 to 2.63 Å"]}, "path": {"about": "From above to below, in r²SCAN+rVV10 on the quicker settings. Energies count from the landing from above, and the images' include the smearing's entropy. Images are only roughly relaxed, on springs, and can lie a few per cent over a saddle. Of two humps in a hop that mirror each other only one was climbed.", "steps": [{"minimum_eV": 0.0, "height_A": 1.94, "nearest_neighbours_A": {"N": [1.89], "B": [1.98]}}, {"hop": "it gave no reliable top"}, {"minimum_eV": 0.0, "height_A": -1.94, "nearest_neighbours_A": {"N": [1.89], "B": [1.98]}}], "crosses_this_far_from_the_axis_A": 0.9}, "structures": {"about": "Cartesian positions in Å, from r²SCAN+rVV10, of the guest and then of 24 of the sheet's atoms about its way.", "cell": [[14.99, 0.0, 0.0], [-7.495, 12.982, 0.0], [0.0, 0.0, 14.0]], "empty": ["B 2.50 -2.89 0.00", "N 2.55 -1.47 0.00", "B 2.53 1.46 0.01", "B 3.75 -0.72 0.00", "N -2.50 -5.77 0.00", "N -3.75 -3.61 0.00", "N -5.00 -1.44 0.00", "N -3.75 0.73 0.00", "B -1.25 -5.06 0.00", "N 0.00 -5.77 0.00", "B -2.50 -2.89 0.00", "N -1.24 -3.61 0.00", "B -3.75 -0.72 0.00", "N -2.55 -1.47 -0.01", "B -2.53 1.46 0.00", "B 1.25 -5.06 0.00", "B 0.00 -2.92 0.00", "N 1.24 -3.61 0.00", "H 0.00 -1.72 0.00", "H -1.68 -0.97 -0.01", "H -1.49 0.86 0.00", "H 0.00 1.94 0.00", "H 1.49 0.86 0.01", "H 1.68 -0.97 0.01"], "landing_from_above": ["P -0.98 -3.31 2.31", "B 2.51 -2.90 0.23", "N 2.57 -1.48 0.27", "B 2.53 1.45 -0.01", "B 3.76 -0.73 0.10", "N -2.50 -5.78 0.10", "N -3.76 -3.62 0.04", "N -5.00 -1.44 -0.09", "N -3.75 0.73 -0.13", "B -1.26 -5.09 0.26", "N 0.00 -5.77 0.21", "B -2.55 -2.88 0.19", "N -1.28 -3.62 0.47", "B -3.76 -0.72 -0.05", "N -2.55 -1.48 0.09", "B -2.53 1.46 -0.18", "B 1.26 -5.03 0.21", "B 0.05 -2.86 0.68", "N 1.28 -3.61 0.35", "H 0.00 -1.69 0.38", "H -1.67 -0.99 0.16", "H -1.49 0.85 -0.22", "H 0.00 1.94 -0.22", "H 1.49 0.85 0.00", "H 1.70 -0.98 0.36"]}, "run_times": ["r²SCAN+rVV10 relaxations of the perfect sheet's unit in VASP, at eight lattice constants (2 atoms): 412 s on 8 vCPUs (AMD EPYC).", "r²SCAN+rVV10 relaxation in VASP, with any trials of other spin states, 10 runs (72 to 73 atoms): 176 to 5,403 s each on 16 vCPUs (AMD EPYC, Intel Xeon).", "a search for resting places and paths, by the learned potential PET-MAD-S 1.6 (73 atoms): 1,298 s on 8 vCPUs (AMD EPYC).", "r²SCAN+rVV10 relaxation of one image across its path, in VASP, 89 runs (73 atoms): 632 to 9,287 s each on 16 vCPUs (AMD EPYC, Intel Xeon).", "r²SCAN+rVV10 search for a saddle in VASP, with the guest's vibrations and any trials of other spin states there (73 atoms): 7,952 s on 16 vCPUs (AMD EPYC).", "r²SCAN+rVV10 search for the lowest crossing of two spin states, in VASP, 5 runs (73 atoms): 4,151 to 16,567 s each on 16 vCPUs (AMD EPYC, Intel Xeon).", "r²SCAN+rVV10 search for a saddle in VASP, which didn't settle, 3 runs (73 atoms): 2,779 to 4,931 s each on 16 vCPUs (AMD EPYC, Intel Xeon).", "single points in VASP, with any trials of other spin states, by r²SCAN+rVV10, rev-vdW-DF2, RPBE+D3(0), 2 runs (72 to 73 atoms): 350 to 1,813 s each on 16 vCPUs (AMD EPYC).", "single points in VASP, with any trials of other spin states, by r²SCAN+rVV10, HSE06+D3(BJ), 2 runs (72 to 73 atoms): 269 to 1,100 s each on 32 vCPUs (AMD EPYC).", "single points in VASP, with any trials of other spin states, by r²SCAN+rVV10, rev-vdW-DF2, RPBE+D3(0) (1 atoms): 434 s on 8 vCPUs (AMD EPYC).", "single points in VASP, with any trials of other spin states, by r²SCAN+rVV10, HSE06+D3(BJ) (1 atoms): 282 s on 8 vCPUs (AMD EPYC).", "single points in VASP, with any trials of other spin states, by r²SCAN+rVV10 (1 atoms): 112 s on 8 vCPUs (AMD EPYC)."]}